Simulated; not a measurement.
{"formula": "C8H13CdCl2N5O4", "space_group": "P-1", "property": "orbital make-up of the electronic states", "method": {"name": "r²SCAN+rVV10, with Löwdin's projections of the states", "program": "our DFT code", "known_error": "In our tests on 61 crystals, our DFT code and VASP agreed within 0.05 eV on a centre and 1 point on a share nine times in ten, but another choice of orbitals often changes a share by 10 to 60% of itself, and typically moves a centre by 0.1 eV, or by 0.3 for an early metal's d and 0.7 for a metal's p."}, "notes": ["Our DFT code projects the states on free atoms' orbitals, made orthogonal by Löwdin's method, and our own script averages over energy, so counts and shares are approximate.", "A shell's centre is the mean energy of the middle 80% of its filled states, over all its element's atoms, and its marks are the means around their 10% and 90% points. Its count includes its share of the bonds, so a formally empty shell has one too.", "What a shell has below the lowest energy that is counted, as in the 2s bands of N, O and F, is left out, so its count can be short.", "In our tests against measurement (in arXiv:1505.05245 and arXiv:2007.11150), r²SCAN put the d states of Zn and Cd 1.6 to 3.2 eV too high.", "Energies are from the valence-band top, and states are counted down to −12 eV, or −17 for Cd 4d. A shell may have gaps between its marks, so its centre is a mean and needn't be a level. Weight in a distant band can pull a mark far out, and the centre too.", "The shares of the highest filled and the lowest empty state are means over any states that are degenerate with them. Those within 0.3 eV can differ, since a flatter band nearby can outweigh that state.", "The rest of the states lies in shells that aren't named, such as most elements' outer s, or in no orbital, as between the atoms. Most metals' empty p shells aren't projected on, so their neighbours' counts and shares take in part of that weight.", "The remaining notes are on the crystal's structure and ground state.", "The gap in r²SCAN+rVV10 is typically 20 to 30% too narrow, by our tests."], "values": {"filled_shells": {"Cd 4d": {"electrons_per_atom": 10.0, "centre_eV": -6.88, "lower_mark_eV": -7.2, "upper_mark_eV": -5.9}, "C 2p": {"electrons_per_atom": 2.3, "centre_eV": -5.99, "lower_mark_eV": -9.5, "upper_mark_eV": -1.8}, "O 2p": {"electrons_per_atom": 4.7, "centre_eV": -4.21, "lower_mark_eV": -8.3, "upper_mark_eV": -1.5}, "N 2p": {"electrons_per_atom": 3.6, "centre_eV": -5.14, "lower_mark_eV": -10.0, "upper_mark_eV": -1.4}, "H 1s": {"electrons_per_atom": 0.6, "centre_eV": -6.44, "lower_mark_eV": -9.8, "upper_mark_eV": -2.6}, "Cl 3p": {"electrons_per_atom": 5.7, "centre_eV": -1.76, "lower_mark_eV": -3.5, "upper_mark_eV": -1.0}}, "shares_within_0.3_eV_of_the_valence_band_top_percent": {"C 2p": 44, "N 2p": 42, "O 2p": 10, "Cl 3p": 2, "the rest": 2}, "shares_within_0.3_eV_of_the_conduction_band_bottom_percent": {"C 2p": 56, "N 2p": 25, "O 2p": 12, "H 1s": 1, "the rest": 6}, "shares_of_the_highest_filled_state_percent": {"C 2p": 43, "N 2p": 40, "O 2p": 13, "Cl 3p": 2, "the rest": 2}, "shares_of_the_lowest_empty_state_percent": {"C 2p": 57, "N 2p": 24, "O 2p": 13, "H 1s": 1, "the rest": 6}}, "structure": {"cell": {"a": 7.259, "b": 7.752, "c": 12.328, "alpha": 85.18, "beta": 75.62, "gamma": 79.28}, "sites": [["Cd", "2i", 0.2238, 0.4909, 0.0576], ["C", "2i", 0.0335, 0.2093, 0.7803], ["C", "2i", 0.0781, 0.6003, 0.6139], ["C", "2i", 0.0795, 0.4342, 0.6707], ["C", "2i", 0.2013, 0.2907, 0.6156], ["C", "2i", 0.2748, 0.9697, 0.6735], ["C", "2i", 0.3164, 0.4438, 0.4617], ["C", "2i", 0.3818, 0.0933, 0.1494], ["C", "2i", 0.4223, 0.9597, 0.8266], ["O", "2i", 0.0215, 0.2554, 0.3536], ["O", "2i", 0.2163, 0.9242, 0.4087], ["O", "2i", 0.3087, 0.2703, 0.1816], ["O", "2i", 0.4489, 0.95, 0.7072], ["N", "2i", 0.024, 0.6204, 0.226], ["N", "2i", 0.1689, 0.1478, 0.687], ["N", "2i", 0.2031, 0.5934, 0.5087], ["N", "2i", 0.3218, 0.2873, 0.5143], ["N", "2i", 0.4287, 0.4596, 0.3578], ["H", "2i", 0.0154, 0.877, 0.1491], ["H", "2i", 0.1214, 0.0306, 0.4074], ["H", "2i", 0.1812, 0.8823, 0.7234], ["H", "2i", 0.2077, 0.7138, 0.4654], ["H", "2i", 0.1946, 0.2693, 0.2458], ["H", "2i", 0.2836, 0.0068, 0.1957], ["H", "2i", 0.3109, 0.9409, 0.585], ["H", "2i", 0.3397, 0.9633, 0.3774], ["H", "2i", 0.3271, 0.8681, 0.8693], ["H", "2i", 0.3589, 0.0932, 0.8532], ["H", "2i", 0.3927, 0.0845, 0.0601], ["H", "2i", 0.4029, 0.5684, 0.3087], ["H", "2i", 0.4716, 0.3467, 0.3156], ["Cl", "2i", 0.0318, 0.7177, 0.9451], ["Cl", "2i", 0.4901, 0.6517, 0.0994]], "relaxed_in": "r²SCAN+rVV10", "starting_structure": "a measured one from the Crystallography Open Database"}, "ground_state": {"method": "r²SCAN+rVV10", "program": "our DFT code", "energy_above_hull_meV_per_atom": 163, "magnetic_order": "none"}, "run_times": {"this_property": ["Our DFT code, r²SCAN+rVV10 single point with density of states (66 atoms, 48 k-points, 320-point k-mesh for the density of states): 3.5 min on 16 vCPUs (AMD EPYC)."]}}